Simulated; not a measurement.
{"formula": "SmCuPb", "space_group": "P6_3mc", "property": "band gap", "method": {"name": "HSE06, without phonons or spin–orbit coupling", "program": "our DFT code", "known_error": "In our tests HSE06 closed several narrow gaps, of up to 0.3 eV, and an optical one of 0.75 eV. A zero can also be false where the real crystal has a lower symmetry."}, "notes": ["The remaining notes are on the crystal's structure and ground state.", "A real form can lie above another if it is made at high pressure or temperature. DFT can also misrank two forms, as r²SCAN puts rutile above anatase, and hcp Co above bcc.", "Sm is calculated as trivalent, with its 4f electrons held in the core, so their moment and levels are left out. Its PAW file is pslibrary's, regenerated with an added f projector that was set by agreement with VASP.", "The ground state's values with spin–orbit coupling are our DFT code's without it, plus the changes that VASP finds in r²SCAN, since our DFT code can't add it with our PAW files that hold 4f electrons in the core."], "values": {"band_gap_eV": 0.0}, "structure": {"cell": {"a": 4.624, "c": 7.539}, "sites": [["Sm", "2a", 0, 0, 0], ["Cu", "2b", "1/3", "2/3", 0.1762], ["Pb", "2b", "1/3", "2/3", 0.7695]], "relaxed_in": "r²SCAN", "starting_structure": "a calculated one from the Materials Project"}, "ground_state": {"method": "r²SCAN", "program": "our DFT code", "energy_above_hull_meV_per_atom": 26, "band_gap_eV": 0.0, "band_gap_with_spin_orbit_eV": 0.0, "magnetic_order_without_4f_moments": "none"}, "notes_on_the_results": {"notes": ["The remaining notes are on the crystal's structure and ground state.", "The crystal lies 26 meV per atom above another structure of this formula, one from OQMD in space group F-43m."]}, "run_times": {"this_property": ["Our DFT code, HSE06 single point with band energies (6 atoms, 144 k-points, bands at 1 k-point): 40 s on 16 vCPUs (AMD EPYC)."]}}